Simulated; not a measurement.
{"formula": "Cs6H2BrF3", "space_group": "C2/m", "property": "band gap", "method": {"name": "HSE06, without phonons or spin–orbit coupling, but for the values that name the coupling", "program": "dft"}, "notes": ["HSE06's band edges were sought on its k-mesh, at points where the ground state's bands lie at or near their edges, and where its own levels pointed to a narrower gap. So a place that symmetry doesn't fix is usually taken from those bands, and is only rough.", "Coordinates of k are in the reciprocal axes of the conventional cell."], "structure": {"cell": {"a": 19.545, "b": 4.41, "c": 9.041, "beta": 104.67}, "sites": [["Cs", "4i", 0.1634, 0, 0.5893], ["Cs", "4i", 0.1805, 0, 0.0806], ["Cs", "4i", 0.4939, 0, 0.2858], ["H", "4i", 0.3305, 0, 0.6635], ["Br", "2a", 0, 0, 0], ["F", "2c", 0, 0, 0.5], ["F", "4i", 0.335, 0, 0.1736]], "relaxed_in": "r²SCAN+rVV10", "starting_structure": "a calculated one from the Alexandria database"}, "values": {"band_gap_eV": 4.36, "gap_type": "indirect", "valence_top_at": "near k = (0.42, 0.43, −0.54)", "conduction_bottom_at": "zone-boundary point k = (1, 0, −0.5)", "least_direct_gap_eV": 4.44, "least_direct_gap_at": "zone-boundary point k = (1, 0, −0.5)", "band_gap_with_spin_orbit_eV": 4.36}, "ground_state": {"method": "r²SCAN+rVV10", "program": "dft", "energy_above_hull_meV_per_atom": 45, "band_gap_eV": 3.63, "magnetic_order": "none"}, "notes_on_the_results": {"notes": ["Spin–orbit coupling doesn't change the gap in r²SCAN on this structure, and so is taken not to change HSE06's."], "on_the_method": {"known_error": "In our tests on ten ionic halides to which it gave 4 to 6 eV, HSE06 was 1.1 to 2.6 eV narrower than the measured band gap."}}, "run_times": {"this_property": ["HSE06 single point with band energies (12 atoms, 15 k-points, bands at 7 k-points): 15 s on 16 vCPUs (Intel Xeon).", "r²SCAN single point, 2 runs (12 atoms): 11 s (24 k-points) and 18 s (108 k-points) on 4 vCPUs (Intel Xeon).", "r²SCAN single point with band energies (12 atoms, 24 k-points, bands at 66 k-points): 11 s on 16 vCPUs (Intel Xeon).", "r²SCAN single point with band energies (12 atoms, 24 k-points, bands at 42 k-points): 26 s on 4 vCPUs (Intel Xeon).", "r²SCAN+SOC single point with band energies (12 atoms, 24 k-points, with a search for the band edges over many further k-points): 23 s on 16 vCPUs (Intel Xeon).", "Together these used 17 vCPU-minutes.", "Of these, the runs added for a study of the band edges with spin–orbit coupling (methods run: r²SCAN, r²SCAN+SOC) used 13 vCPU-minutes.", "A calculation may also rest on runs that weren't added for it."]}}